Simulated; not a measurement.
{"formula": "AuCrF6", "space_group": "R-3", "property": "band gap and magnetic moments under pressure", "method": {"name": "r²SCAN+U (U = 1 eV on Cr), from cells of slightly less and more volume with the shape and atoms relaxed, at 0 K", "program": "dft", "known_error": "In our tests of r²SCAN on nine mostly stiff crystals without moments, the gap's dE/d ln V was on average 1.0 eV from the measured one and its dE/dP 7 meV per GPa, though a soft crystal's error per GPa can be many times that, and those tests say nothing of a magnet's slopes."}, "notes": ["The slopes leave out spin–orbit coupling, which can change them.", "The remaining notes are on the crystal's structure and ground state.", "r²SCAN+U can choose the wrong magnetic order, or give one to a crystal that really has none."], "caution": "Some of these results are doubtful; see the notes after them.", "structure": {"cell": {"a": 4.986, "c": 13.943}, "sites": [["Cr", "3a", 0, 0, 0], ["Au", "3b", 0, 0, 0.5], ["F", "18f", 0.0271, 0.3546, 0.745]], "relaxed_in": "r²SCAN+U (U = 1 eV on Cr)", "starting_structure": "a guess, made by putting other elements into a structure that a learned potential had relaxed, and scaling its cell"}, "values": {"gap_slope_with_pressure_meV_per_GPa": 5.8, "gap_slope_with_log_volume_eV": -0.27, "least_direct_gap_slope_with_log_volume_eV": -0.12, "log_moment_slope_with_log_volume": -0.01, "hydrostatic_bulk_modulus_GPa": 46.0}, "ground_state": {"method": "r²SCAN+U", "program": "dft", "energy_above_hull_meV_per_atom": 80, "band_gap_eV": 1.13, "band_gap_with_spin_orbit_eV": 1.16, "magnetic_order": "ferrimagnetic"}, "notes_on_the_results": {"notes": ["With 2% less and more volume (steps of 0.02 in ln V), and the shape and atoms relaxed, in the same magnetic order, the pressure changes by +0.99 and −0.85 GPa, which is a bulk modulus of 46.0 GPa. Each 1% of volume changes a by 0.47% and c by 0.06%.", "The r²SCAN+U gap changes by +5 meV when squeezed and by −5 meV when stretched, so dE/d ln V is −0.27 eV and dE/dP is 5.8 meV per GPa.", "The least direct gap changes by +3 meV when squeezed and by −2 meV when stretched, so its dE/d ln V is −0.12 eV and its dE/dP is 2.5 meV per GPa.", "The integral of the spin density's size, which is 0.57 μB per atom, changes by +0.01% when squeezed and by −0.03% when stretched, so d ln m/d ln V is −0.01. The net moment doesn't change.", "A slope of under 1 eV in the volume is within the method's error, so even its sign is unsure.", "The remaining notes are on the crystal's structure and ground state.", "The crystal has moments on Au, which has no U, and in our tests on such compounds the gap in r²SCAN+U was typically a third of HSE06's."]}, "run_times": {"this_property": ["r²SCAN+U relaxation in a fixed cell, 5 runs (8 atoms, 432 k-points, spin-polarised): from 9 s (2 steps) to 13 s (4 steps) on 16 vCPUs (AMD EPYC), summing to 53 s.", "r²SCAN+U single point with band energies, 3 runs (8 atoms, 432 k-points, bands at 43 k-points, spin-polarised): 7 to 8 s each on 16 vCPUs (AMD EPYC), summing to 22 s.", "Together these used 20 vCPU-minutes."]}}